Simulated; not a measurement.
{"formula": "ZnTe", "space_group": "F-43m", "property": "relaxed structure and ground state", "method": {"name": "AM05", "program": "VASP 6.6.1", "in_general": "The crystal is relaxed with density functional theory in VASP, a plane-wave PAW code, using AM05, a GGA functional, with spin. DFT starts from a learned potential's guess (PET-MAD or PET-OMat) where that lies near the starting structure, and from the starting structure too where the guess goes far. A few collinear magnetic orders are tried wherever a moment survives, and the relaxation keeps the starting symmetry unless such an order lowers it. All this is at 0 K, for perfectly ordered crystals, without zero-point energy, spin–orbit coupling, a Hubbard U or long-range dispersion forces. VASP gives the energies, forces and stresses, and our own optimiser moves the atoms and the cell, with the stress corrected for the finite cutoff.", "caveats": ["Spin–orbit coupling, which is left out, may narrow this gap. In our tests on 257 tellurides, pooled over methods from PBE and r²SCAN to hybrids and G₀W₀, it took 0.2 eV off the gap in the median, and up to 0.6."]}, "values": {"volume_Å3_per_atom": 28.29, "density_g_per_cm3": 5.66, "formation_energy_eV_per_atom": -0.413, "band_gap_eV": 1.24, "least_direct_gap_eV": 1.24, "magnetic_order": "none"}, "structure": {"cell": {"a": 6.094}, "sites": [["Zn", "4a", 0, 0, 0], ["Te", "4c", 0.25, 0.25, 0.25]], "relaxed_in": "AM05", "starting_structure": "a measured one from the Crystallography Open Database", "before_relaxation": {"space_group": "F-43m", "cell": {"a": 6.079}, "sites": [["Zn", "4a", 0, 0, 0], ["Te", "4c", 0.25, 0.25, 0.25]]}}, "measured": ["Measured at an unlisted temperature: a = 6.089 Å (Juza et al., Zeitschrift für anorganische und allgemeine Chemie 285, 61, 1956; COD 1540181). The relaxed volume is 0.2% larger.", "The calculation began from the structure of COD 1523214 (Baudour et al., Journal of Physics and Chemistry of Solids, 1989, doi:10.1016/0022-3697(89)90493-9)."], "notes_on_the_results": {"notes": ["Relaxed ZnTe: space group F-43m, 2 atoms in the primitive cell, 28.29 Å³ per atom, 5.66 g/cm³", "Neighbours: Zn has 4 Te at 2.64 Å [ZnTe₄ tetrahedron]. Te has 4 Zn at 2.64 Å.", "Formation energy: −0.413 eV per atom, from hcp Zn (space group P6_3/mmc) and trigonal Te (space group P3_121).", "Magnetism: no moments survive from a start with parallel spins.", "Band gap (AM05): 1.24 eV, direct, at Γ. Spin–orbit coupling, which is left out, may narrow this gap. In our tests on 257 tellurides, pooled over methods from PBE and r²SCAN to hybrids and G₀W₀, it took 0.2 eV off the gap in the median, and up to 0.6."]}, "run_times": {"this_calculation": ["VASP, AM05 single point, 2 runs (2 atoms): 8 s (7×7×7 k-mesh) and 9 s (5×5×5 k-mesh, spin-polarised, light settings) on 16 vCPUs.", "The learned potential PET-OMat, finite-difference Hessian to precondition DFT's relaxation (2 atoms): 9 s on 4 vCPUs (AMD EPYC).", "VASP, AM05 relaxation (2 atoms, 5×5×5 k-mesh, 3 steps): 13 s on 16 vCPUs (AMD EPYC).", "VASP, AM05 single point with band energies (2 atoms, 6×6×6 k-mesh, bands at 54 k-points): 10 s on 16 vCPUs (Intel Xeon).", "Together these used 11 vCPU-minutes."]}}